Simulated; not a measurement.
{"formula": "YSc5In2", "space_group": "Pbam", "property": "orbital make-up of the electronic states", "method": {"name": "r²SCAN, with Löwdin's projections of the states", "program": "our DFT code", "known_error": "In our tests on 61 crystals, our DFT code and VASP agreed within 0.05 eV on a centre and 1 point on a share nine times in ten, but another choice of orbitals often changes a share by 10 to 60% of itself, and typically moves a centre by 0.1 eV, or by 0.3 for an early metal's d and 0.7 for a metal's p."}, "notes": ["Our DFT code projects the states on free atoms' orbitals, made orthogonal by Löwdin's method, and our own script averages over energy, so counts and shares are approximate.", "A shell's centre is the mean energy of the middle 80% of its filled states, over all its element's atoms, and its marks are the means around their 10% and 90% points. Its count includes its share of the bonds, so a formally empty shell has one too.", "Energies are from the Fermi level, and states are counted down to −17 eV. A shell may have gaps between its marks, so its centre is a mean and needn't be a level. Weight in a distant band can pull a mark far out, and the centre too.", "Densities of states are of both spins, and are converged to about 5%, except beside narrow peaks and in dips. Those at the Fermi level are averaged over about 0.1 eV, so beside a steep edge they take in its tail.", "The rest of the states lies in shells that aren't named, such as most elements' outer s, or in no orbital, as between the atoms. Most metals' empty p shells aren't projected on, so their neighbours' counts and shares take in part of that weight.", "The d shells of Y and Sc are wide enough to take in part of the neighbours' states, so their weight in the filled states and at the Fermi level can be too high.", "These states are calculated without spin–orbit coupling, which would split In 5p.", "The remaining notes are on the crystal's structure and ground state.", "r²SCAN can give a metal moments that are too large, or that the real one lacks, and can choose the wrong order."], "values": {"filled_shells": {"Y 4d": {"electrons_per_atom": 2.3, "centre_eV": -1.36, "lower_mark_eV": -4.0, "upper_mark_eV": -0.3}, "Sc 3d": {"electrons_per_atom": 1.8, "centre_eV": -1.02, "lower_mark_eV": -3.1, "upper_mark_eV": -0.2}, "In 5s": {"electrons_per_atom": 1.2, "centre_eV": -5.85, "lower_mark_eV": -6.7, "upper_mark_eV": -3.8}, "In 5p": {"electrons_per_atom": 2.8, "centre_eV": -1.87, "lower_mark_eV": -3.5, "upper_mark_eV": -0.8}}, "states_at_the_fermi_level_per_eV_per_atom": 0.68, "mean_states_per_eV_per_atom_in_ranges_from_the_fermi_level": {"−1.5 to 0 eV": 1.01, "−0.3 to 0 eV": 0.85, "0 to 0.3 eV": 0.71, "0 to 1.5 eV": 1.12}, "shares_at_the_fermi_level_percent": {"Sc 3d": 71, "Y 4d": 12, "In 5p": 7, "the rest": 10}, "states_at_the_fermi_level_per_eV_per_atom_of_its_element": {"Y 4d": 0.64, "Sc 3d": 0.78, "In 5s": 0.004, "In 5p": 0.18}}, "structure": {"cell": {"a": 6.493, "b": 13.001, "c": 4.581}, "sites": [["Y", "2a", 0, 0, 0], ["Sc", "2c", 0, 0.5, 0], ["Sc", "4g", 0.0026, 0.2543, 0], ["Sc", "4h", 0.2441, 0.6287, 0.5], ["In", "4h", 0.2479, 0.3731, 0.5]], "relaxed_in": "r²SCAN", "starting_structure": "a calculated one from the Alexandria database"}, "ground_state": {"method": "r²SCAN", "program": "our DFT code", "energy_above_hull_meV_per_atom": 33, "magnetic_order": "ferromagnetic"}, "notes_on_the_results": {"notes": ["Within 1.5 eV of the Fermi level the density of states, per eV and atom and averaged over about 0.1 eV, is highest (1.92) at +0.90 eV. It stays above half of that from +0.48 to +1.18 eV. Within 1.5 eV of the Fermi level it is lowest (0.59) at the lower end of that range."]}, "run_times": {"this_property": ["Our DFT code, r²SCAN single point with density of states (16 atoms, 144 k-points, 700-point k-mesh for the density of states, spin-polarised): 1.8 min on 16 vCPUs (AMD EPYC)."]}}